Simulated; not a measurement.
{"formula": "SrNF", "space_group": "C2/m", "property": "effective masses", "method": {"name": "r²SCAN without spin–orbit coupling or phonons, as the bare bands' conductivity masses, averaged over each edge's carriers at 300 K", "program": "The DFT code and BoltzTraP2 26.3.1", "known_error": "We have no test on magnets, whose masses depend strongly on the functional."}, "notes": ["A carrier's mass is the harmonic mean over directions.", "The distance to the next band is the least at one k-point, among the states within 0.1 eV of the edge.", "The moments are held in their order, which a real crystal may have lost at 300 K. Another order, even of nearly the same energy, can halve or double a heavy mass.", "Values are capped at 50 mₑ. A heavier mass is only rough, and the interpolation's noise can make it far too light.", "The remaining notes are on the crystal's structure and ground state.", "r²SCAN can choose the wrong magnetic order, or give one to a crystal that really has none."], "caution": "Some of these results are doubtful; see the notes after them.", "values": {"electron_mass_mₑ": 0.91, "electron_masses_by_direction_mₑ": {"along a": 0.4, "along b": 1.2, "normal to the ab plane": "over 50"}, "electron_density_of_states_mass_mₑ": 2.5, "effective_density_of_conduction_states_at_300_K_per_cm3": 9.9e+19, "distance_to_the_next_conduction_band_of_its_spin_eV": 0.1, "hole_mass_mₑ": 1.8, "hole_masses_by_direction_mₑ": {"along b": 0.83, "along a": 2.2, "normal to the ab plane": "over 50"}, "hole_density_of_states_mass_mₑ": 3.1, "effective_density_of_valence_states_at_300_K_per_cm3": 1.4e+20, "distance_to_the_next_valence_band_of_its_spin_eV": 0.15}, "structure": {"cell": {"a": 7.047, "b": 3.99, "c": 6.81, "beta": 95.92}, "sites": [["Sr", "4i", 0.1463, 0, 0.2476], ["N", "4i", 0.4333, 0, 0.0546], ["F", "4i", 0.179, 0, 0.618]], "relaxed_in": "r²SCAN", "starting_structure": "a calculated one from the Alexandria database"}, "ground_state": {"method": "r²SCAN", "program": "dft", "energy_above_hull_meV_per_atom": 30, "magnetic_order": "antiferromagnetic"}, "notes_on_the_results": {"notes": ["Electrons: 0.40 mₑ along a, 1.22 along b and 310 normal to the ab plane, with a harmonic mean of 0.91. Their density-of-states mass, with all bands and valleys, is 2.50 mₑ. At the edge's own wavevector, the next band of its spin lies 0.17 eV higher. Among the states within 0.1 eV of the edge, that vertical distance falls to about 0.10 eV.", "Holes: 0.83 mₑ along b, 2.20 along a and 120 normal to the ab plane, with a harmonic mean of 1.79. Their density-of-states mass, with all bands and valleys, is 3.13 mₑ. At the edge's own wavevector, the next band of its spin lies 0.25 eV lower. Among the states within 0.1 eV of the edge, that vertical distance falls to about 0.15 eV.", "The gap of these bands, 0.96 eV, is well under HSE06's, 2.01, so their edges may be other states than the real ones, or have other shapes.", "The magnetic cell is twice as large as the crystal's primitive cell. That folds the bands, so the next band can be the same one, brought from another wavevector.", "The remaining notes are on the crystal's structure and ground state.", "Where a spin is spread over several atoms, as here, the gap in r²SCAN was typically about half of HSE06's in our tests."]}, "run_times": {"this_property": ["r²SCAN single point with band energies, 5 runs (12 atoms, 192 k-points, spin-polarised): from 11 s (bands at 85 k-points) to 20 s (bands at 320 k-points) on 16 vCPUs, summing to 76 s.", "BoltzTraP2, band interpolation and Boltzmann transport (12 atoms, 8 bands, 609 irreducible k-points): 7 s on 4 vCPUs (AMD EPYC).", "Together these used 21 vCPU-minutes."]}}